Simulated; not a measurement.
{"formula": "Ni3Pt", "space_group": "I4/mmm", "property": "Raman spectrum", "method": {"name": "harmonic modes at Γ, from force constants by displacements in r²SCAN", "program": "The DFT code, with our own scripts for the modes and their symmetries", "known_error": "In our tests on 8 metals, half of 23 measured Raman lines were met within 2.1%, but three were 13 to 15% off."}, "notes": ["The lines' areas aren't calculated.", "Scattering by magnons is left out.", "The k-points can move a metal's low modes far: in our tests a denser mesh raised one by half in one metal, and made a large imaginary one real in another.", "The values leave out spin–orbit coupling.", "The remaining notes are on the crystal's structure and ground state.", "r²SCAN can give a metal moments that are too large, or that the real one lacks, and can choose the wrong order."], "caution": "Some of these results are doubtful; see the notes after them.", "structure": {"cell": {"a": 3.629, "c": 7.211}, "sites": [["Ni", "2a", 0, 0, 0], ["Ni", "4d", 0, 0.5, 0.25], ["Pt", "2b", 0, 0, 0.5]], "relaxed_in": "r²SCAN", "starting_structure": "a calculated one from the Materials Project"}, "values": {"lines_allowed_by_symmetry": 2, "strongest_line_cm-1": null, "strongest_line_percent_of_area": null, "strongest_line_efficiency_1e-9_per_cm_per_sr": null, "total_efficiency_1e-9_per_cm_per_sr": null, "lines": [{"frequency_cm-1": 218, "symmetry": "Eg", "kinetic_energy_and_motion": "Ni 100%"}, {"frequency_cm-1": 219, "symmetry": "B1g", "kinetic_energy_and_motion": "Ni 100%"}], "optical_modes_by_where_symmetry_allows_them": {"Raman": "B1g + Eg", "infrared": "2A2u + 2Eu"}}, "ground_state": {"method": "r²SCAN", "program": "dft", "energy_above_hull_meV_per_atom": 0, "magnetic_order": "ferromagnetic"}, "notes_on_the_results": {"notes": ["In r²SCAN the crystal has no gap, so any laser would be in resonance.", "A separate calculation of its harmonic spectrum, by frozen waves, found no imaginary mode at its own wavevectors."]}, "run_times": {"this_property": ["r²SCAN finite-difference Γ-point phonons with their ground state (4 atoms, 4,500 k-points, spin-polarised): 5.3 min on 16 vCPUs (AMD EPYC)."]}}